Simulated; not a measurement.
{"fragment": "Ni(CH3CH(CH3)NCHCHNC(CH3)CH3)", "formula": "NiC8H15N2", "face": "NiSi(010)", "about": "Part of a network of reactions for the thermal atomic layer deposition of NiSi on itself. The slab was cut from the crystal at rev-vdW-DF2's lattice (a = 5.156, b = 3.364, c = 5.600 Å), and is 6.7 Å thick, with its lowest 40% of atoms held and Ni and Si outermost. In rev-vdW-DF2 its surface energy is 16% above that of the lowest face that was tried, (111), at chemical potentials midway between those of the film's equilibria with its two neighbouring solids. In rev-vdW-DF2's tests of this slab with Cl, CO and an adatom, a finer k-mesh than the energies' moved an energy of adsorption by up to 0.01 eV (0.9%), a wider cell (where the site was the same) by 0.05 eV (3.9%), and more held layers by 0.03 eV (2.3%), where the percentages are of those energies' mean size. Large adsorbates in the wide cell also shift the top atoms sideways, by up to 0.5 Å, which those tests don't cover. ", "method": "Plane-wave PAW DFT. rev-vdW-DF2 made the structures and vibrations, from starts that learned potentials proposed, and r²SCAN+rVV10, optB88-vdW and RPBE are single points on those structures. optB88-vdW is close kin to rev-vdW-DF2, so their agreement shows little, and RPBE has no dispersion, so it binds large fragments too weakly. A star marks what is adsorbed. Each fragment is alone in its cell on a clean face, where a film that grows is crowded and rough. Energies are electronic, with no zero-point energy unless they say so. The slab is Ni60Si60, with its lowest 48 atoms held, in a cell of 1.73 nm² by 25 Å, with a dipole correction. Its k-mesh is 2×2 shifted for structures and 3×3 shifted for energies, which are extrapolated from a Gaussian smearing of 0.2 eV. Each energy had a search for lower electronic states. rev-vdW-DF2's also tested for a magnet, and the other methods have spin only where it found one. Free molecules and solids were relaxed in rev-vdW-DF2 too, in cells and meshes of their own, and each method has one cutoff for them and the slab. Atoms count as bonded within 1.22 times the sum of their covalent radii plus 0.1 Å, and hollows of different stacking aren't told apart. Wavenumbers are with the slab held still, so by the reduced mass the stretch of a bond to one of its atoms is too low, by up to about half where that atom is much the lighter.", "search": "The learned potential PET-MAD relaxed 112 starts, which were made by docking it at random sites. It then tried 96 changes to the lowest. Another learned potential relaxed 144 more starts. DFT relaxed 4 of the proposed structures.", "known_errors": ["Against 9 binding energies of H, O and small molecules on Ru, Rh and Ir, derived from measurements, the mean absolute error was 0.33 eV (29% of the mean size) in rev-vdW-DF2, 0.49 (43%) in r²SCAN+rVV10, 0.33 (29%) in optB88-vdW and 0.29 (25%) in RPBE. In rev-vdW-DF2, all of them were too strong. RPBE's error is mostly that of NH₃ and two alkanes, which it binds too weakly or not at all. In rev-vdW-DF2, 7 differences between them of over 0.2 eV (0.61 on average) were 25% off, and 100% had the right sign. So rev-vdW-DF2 missed our pass mark (0.2 eV and 25%, with differences under 50% off and 85% right in sign). Trends between faces are barely tested. No measured case had a halogen, a precursor or a large ligand, or was on Mo or a compound.", "In all 26 whole reactions that were checked against tabulated enthalpies (of metal halides, carbonyls and RuO₄), all four methods put the way from the gaseous precursor to the film too far uphill, by a mean 1.6 to 1.9 eV a molecule (47% to 57% of the mean size). Their spread doesn't show this error, and how it's shared among the steps is unknown.", "A random 75 early fragments were searched again, about three times as hard and from another seed. In rev-vdW-DF2 that found a state over 0.1 eV lower (3% of a mean formation energy) in 6 of them, by at most 0.8 eV. The larger ones among them had had about 50 to 65 starts on PET-MAD, where later ones have 112."], "first_starts_that_became_something_else_on_PET-MAD": {"Ni(CH3CH(CH3)NCHCNC(CH3)CH3)* + H*": 1, "Ni(CH3C(CH3)NCHCHNC(CH3)CH3)* + H*": 1, "Ni* + CH3CH(CH3)NCHCHNC(CH3)CH3*": 1, "NiH(CH3CH(CH3)NCCHNC(CH3)CH3)*": 1}, "formation_energy_eV": {"reaction": "Ni(solid) + 8 CH4(g) + 2 NH3(g) → Ni(CH3CH(CH3)NCHCHNC(CH3)CH3)* + 11.5 H2(g)", "rev-vdW-DF2": 4.97, "r²SCAN+rVV10": 5.67, "optB88-vdW": 4.92, "RPBE": 8.43, "range": "3.51 eV, 59% of their mean size (0.75 eV without RPBE)", "signs": "agree"}, "in_rev-vdW-DF2": {"bonded": "Ni to 4 Ni and 3 Si; C to 1 Si; N to 1 Si (×2); C to 1 Ni and 1 Si", "bonds_to_the_slab_Å": {"Ni1–Si(s)": [2.2, 2.25, 2.34], "Ni1–Ni(s)": [2.41, 2.58, 2.59, 2.62], "C6–Si(s)": [1.98], "N11–Si(s)": [1.89], "C14–Ni(s)": [2.2], "C14–Si(s)": [2.36], "N16–Si(s)": [1.82]}, "own_bonds_Å": {"C2–C6": 1.52, "C6–C7": 1.54, "C6–N11": 1.5, "N11–C12": 1.35, "C12–C14": 1.4, "Ni1–N16": 2.02, "C14–N16": 1.45, "N16–C17": 1.49, "C17–C19": 1.52, "C17–C23": 1.53}, "bader_charge_e": -2.05, "bader_charges_e": {"Ni1": -0.2, "C2": 0.02, "C6": -0.27, "C7": 0.01, "N11": -1.36, "C12": 0.44, "C14": 0.16, "N16": -1.34, "C17": 0.33, "C19": 0.02, "C23": 0.01}, "work_function_eV": {"clean": 5.02, "with_it": 4.23}, "d_band_centre_of_the_bonded_atoms_when_clean_eV": -1.97, "largest_move_of_a_slab_atom_Å": 0.46, "poses_and_their_eV_above_it_on_the_structures_mesh": [["Ni to 4 Ni and 3 Si; C to 1 Si; N to 1 Si (×2); C to 1 Ni and 1 Si", 0.0], ["Ni to 4 Ni and 3 Si; C to 1 Si; N to 1 Si", 0.18], ["Ni to 4 Ni and 3 Si; C to 1 Si; N to 1 Si; N to 1 Ni", 0.34], ["Ni to 3 Ni and 3 Si; C to 1 Si; N to 1 Ni; N to 1 Si", 0.45]], "structure_Å": "Ni1 0.00 0.00 0.44; C2 -3.23 -3.48 2.32; H3 -2.77 -3.34 3.32; H4 -2.42 -3.84 1.65; H5 -3.98 -4.28 2.38; C6 -3.84 -2.16 1.87; C7 -4.90 -1.78 2.91; H8 -4.44 -1.60 3.90; H9 -5.59 -2.64 3.01; H10 -5.52 -0.92 2.63; N11 -2.72 -1.17 1.72; C12 -3.02 0.10 2.07; H13 -3.98 0.25 2.57; C14 -2.28 1.27 1.96; H15 -2.67 2.12 2.53; N16 -0.86 1.36 1.67; C17 0.01 1.92 2.75; H18 0.98 2.10 2.25; C19 0.21 0.87 3.83; H20 0.88 1.25 4.62; H21 0.65 -0.05 3.41; H22 -0.75 0.61 4.30; C23 -0.49 3.25 3.30; H24 -1.38 3.13 3.94; H25 0.30 3.70 3.92; H26 -0.73 3.96 2.49; Si(s) 0.66 -0.73 -1.59; Ni(s) -1.67 0.12 -1.53; Ni(s) 0.55 1.57 -1.58; Si(s) -1.20 1.96 -0.02; Si(s) -1.53 -1.58 0.32; Ni(s) 0.91 -2.38 -0.06; Ni(s) 2.36 -0.28 0.08; Si(s) -4.69 -2.06 0.09; Ni(s) -3.44 1.59 0.12"}, "run_times": ["a search for a fragment's poses with the learned potential PET-MAD (146 atoms): 1,993 s on 16 vCPUs (AMD EPYC).", "relaxations with a learned potential, and not DFT (146 atoms): 38 s on one shared H100.", "rev-vdW-DF2 relaxation of a slab, 5 runs (120 to 146 atoms): 128 to 1,203 s each on 16 vCPUs (AMD EPYC, Intel Xeon).", "rev-vdW-DF2 single point on a slab, with a search for lower electronic states, 2 runs (120 atoms): 95 to 746 s each on 16 vCPUs (Intel Xeon).", "r²SCAN+rVV10 single point on a slab, with a search for lower electronic states, 2 runs (120 to 146 atoms): 369 to 472 s each on 16 vCPUs (AMD EPYC, Intel Xeon).", "optB88-vdW single point on a slab, with a search for lower electronic states, 2 runs (120 to 146 atoms): 124 to 185 s each on 16 vCPUs (AMD EPYC, Intel Xeon).", "RPBE single point on a slab, with a search for lower electronic states, 2 runs (120 to 146 atoms): 119 to 122 s each on 16 vCPUs (Intel Xeon).", "a run of the DFT code that needed more memory (146 atoms): 504 s on 16 vCPUs (AMD EPYC).", "rev-vdW-DF2 single point on a slab, with a search for lower electronic states (146 atoms): 329 s on 32 vCPUs (AMD EPYC).", "rev-vdW-DF2 force constants of an adsorbate by finite differences in the DFT code, 5 runs (146 atoms): 940 to 2,214 s each on 16 vCPUs (AMD EPYC, Intel Xeon)."]}